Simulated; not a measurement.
{"formula": "Ti6OS2", "space_group": "C2/m", "property": "orbital make-up of the electronic states", "method": {"name": "r²SCAN, with Löwdin's projections of the states", "program": "our DFT code", "known_error": "In our tests on 61 crystals, our DFT code and VASP agreed within 0.05 eV on a centre and 1 point on a share nine times in ten, but another choice of orbitals often changes a share by 10 to 60% of itself, and typically moves a centre by 0.1 eV, or by 0.3 for an early metal's d and 0.7 for a metal's p."}, "notes": ["Our DFT code projects the states on free atoms' orbitals, made orthogonal by Löwdin's method, and our own script averages over energy, so counts and shares are approximate.", "A shell's centre is the mean energy of the middle 80% of its filled states, over all its element's atoms, and its marks are the means around their 10% and 90% points. Its count includes its share of the bonds, so a formally empty shell has one too.", "What a shell has below the lowest energy that is counted, as in the 2s bands of N, O and F, is left out, so its count can be short.", "Energies are from the Fermi level, and states are counted down to −12 eV. A shell may have gaps between its marks, so its centre is a mean and needn't be a level. Weight in a distant band can pull a mark far out, and the centre too.", "Densities of states are of both spins, and are converged to about 5%, except beside narrow peaks and in dips. Those at the Fermi level are averaged over about 0.1 eV, so beside a steep edge they take in its tail.", "The rest of the states lies in shells that aren't named, such as most elements' outer s, or in no orbital, as between the atoms. Most metals' empty p shells aren't projected on, so their neighbours' counts and shares take in part of that weight."], "values": {"filled_shells": {"Ti 3d": {"electrons_per_atom": 3.0, "centre_eV": -1.85, "lower_mark_eV": -6.5, "upper_mark_eV": -0.4}, "O 2p": {"electrons_per_atom": 4.9, "centre_eV": -7.61, "lower_mark_eV": -8.3, "upper_mark_eV": -6.2}, "S 3p": {"electrons_per_atom": 4.5, "centre_eV": -6.46, "lower_mark_eV": -7.8, "upper_mark_eV": -4.8}}, "states_at_the_fermi_level_per_eV_per_atom": 0.44, "mean_states_per_eV_per_atom_in_ranges_from_the_fermi_level": {"−1.5 to 0 eV": 0.76, "−0.3 to 0 eV": 0.5, "0 to 0.3 eV": 0.56, "0 to 1.5 eV": 0.86}, "shares_at_the_fermi_level_percent": {"Ti 3d": 91, "S 3p": 2, "O 2p": 1, "the rest": 6}, "states_at_the_fermi_level_per_eV_per_atom_of_its_element": {"Ti 3d": 0.61, "O 2p": 0.039, "S 3p": 0.039}}, "structure": {"cell": {"a": 10.08, "b": 3.226, "c": 7.5, "beta": 91.87}, "sites": [["Ti", "4i", 0.0541, 0, 0.7356], ["Ti", "4i", 0.3553, 0, 0.5646], ["Ti", "4i", 0.3609, 0, 0.9476], ["O", "2a", 0, 0, 0], ["S", "4i", 0.259, 0, 0.2489]], "relaxed_in": "r²SCAN", "starting_structure": "a calculated one from the Alexandria database"}, "ground_state": {"method": "r²SCAN", "program": "our DFT code", "energy_above_hull_meV_per_atom": 63, "magnetic_order": "none"}, "notes_on_the_results": {"notes": ["Within 1.5 eV of the Fermi level the density of states, per eV and atom and averaged over about 0.1 eV, is highest (1.17) at the upper end of that range. Within 1.5 eV of the Fermi level it is lowest (0.41) at −0.05 eV."]}, "run_times": {"this_property": ["Our DFT code, r²SCAN single point with density of states (9 atoms, 720 k-points, 3,969-point k-mesh for the density of states): 39 s on 16 vCPUs (Intel Xeon)."]}}